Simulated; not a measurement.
{"formula": "Mg14ZnMnO16", "space_group": "Pmmm", "property": "effective masses", "method": {"name": "r²SCAN+U without spin–orbit coupling or phonons, as the bare bands' conductivity masses, averaged over each edge's carriers at 300 K", "program": "The DFT code and BoltzTraP2 26.3.1"}, "notes": ["A carrier's mass is the harmonic mean over directions.", "The distance to the next band is the least at one k-point, among the states within 0.1 eV of the edge.", "The moments are held in their order, which a real crystal may have lost at 300 K. Another order, even of nearly the same energy, can halve or double a heavy mass.", "Values are capped at 50 mₑ. A heavier mass is only rough, and the interpolation's noise can make it far too light.", "The calculated cell is nearly 32 copies of a smaller one. That folds the bands, so the next band can be the same one, brought from another wavevector.", "These masses can depend strongly on the U, and with the same U two codes differed by a quarter in one of our tests. Real carriers in such a crystal may hop as small polarons, which are left out.", "The remaining notes are on the crystal's structure and ground state.", "In our tests on oxides of divalent Mn or Ni, the gap in r²SCAN with a U was mostly too narrow, by up to 1.8 eV.", "r²SCAN+U can choose the wrong magnetic order, or give one to a crystal that really has none."], "caution": "Some of these results are doubtful; see the notes after them.", "values": {"electron_mass_mₑ": 0.37, "electron_masses_by_direction_mₑ": {"along a": 0.37, "along b": 0.37, "along c": 0.39}, "electron_density_of_states_mass_mₑ": 0.37, "effective_density_of_conduction_states_at_300_K_per_cm3": 5.6e+18, "distance_to_the_next_conduction_band_of_its_spin_eV": 1.35, "hole_mass_mₑ": 4.4, "hole_masses_by_direction_mₑ": {"along a": 2.5, "along b": 3.5, "along c": "over 50"}, "hole_density_of_states_mass_mₑ": 5.1, "effective_density_of_valence_states_at_300_K_per_cm3": 2.9e+20, "distance_to_the_next_valence_band_of_its_spin_eV": 0.14}, "structure": {"cell": {"a": 4.229, "b": 8.45, "c": 8.464}, "sites": [["Mg", "1a", 0, 0, 0], ["Mg", "1e", 0, 0.5, 0], ["Mg", "2o", 0.5, 0.2497, 0], ["Mg", "2p", 0.5, 0.2475, 0.5], ["Mg", "2s", 0.5, 0, 0.2498], ["Mg", "2t", 0.5, 0.5, 0.2479], ["Mg", "4u", 0, 0.2487, 0.2488], ["Zn", "1c", 0, 0, 0.5], ["Mn", "1g", 0, 0.5, 0.5], ["O", "1b", 0.5, 0, 0], ["O", "1d", 0.5, 0, 0.5], ["O", "1f", 0.5, 0.5, 0], ["O", "1h", 0.5, 0.5, 0.5], ["O", "2m", 0, 0.2494, 0], ["O", "2n", 0, 0.2448, 0.5], ["O", "2q", 0, 0, 0.245], ["O", "2r", 0, 0.5, 0.2426], ["O", "4v", 0.5, 0.25, 0.2508]], "relaxed_in": "r²SCAN+U (U = 1.7 eV on Mn)", "starting_structure": "a calculated one from the Materials Project"}, "ground_state": {"method": "r²SCAN+U", "program": "dft", "energy_above_hull_meV_per_atom": 13, "magnetic_order": "antiferromagnetic"}, "notes_on_the_results": {"notes": ["Holes: 2.55 mₑ along a, 3.51 along b and 110 along c, with a harmonic mean of 4.37. Their density-of-states mass, with all bands and valleys, is 5.12 mₑ. At the edge's own wavevector, the next band of its spin lies 0.20 eV lower. Among the states within 0.1 eV of the edge, that vertical distance falls to about 0.14 eV."], "on_the_method": {"known_error": "We have no test on magnets or on bands as narrow as its holes', whose masses depend strongly on the functional and the U, and whose real carriers often hop as small polarons."}}, "run_times": {"this_property": ["r²SCAN+U single point with band energies, 6 runs (64 atoms, 96 k-points, spin-polarised): from 51 s (bands at 26 k-points) to 7.0 min (bands at 320 k-points) on 16 vCPUs (AMD EPYC), summing to 24 min.", "BoltzTraP2, band interpolation and Boltzmann transport (64 atoms, 6 bands, 433 irreducible k-points): 6 s on 4 vCPUs (AMD EPYC).", "Together these used 6.3 vCPU-hours."]}}